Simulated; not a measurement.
{"formula": "Y5Al2Sn", "space_group": "I4/mcm", "property": "plasma frequency and Fermi velocity", "method": {"name": "r²SCAN", "program": "The DFT code and BoltzTraP2 26.3.1", "known_error": "In our tests on 28 metals, its plasma frequencies missed the measured ones by 13% in the median and were mostly too high, most of all in the magnets Fe and FeSn, at 1.7 and 2.6 times the measured."}, "notes": ["BoltzTraP2 interpolated the bands from 330 irreducible k-points. The sums over the Fermi surface are at 300 K, without spin–orbit coupling. The plasma frequency is Drude's, unscreened. All electrons are taken to have one mean free path λ, which isn't calculated. Correlations that make electrons heavier are left out.", "These are the figures of the magnetic order that is given, and can change much with that order."], "caution": "The crystal's structure or ground state is in some doubt; see the notes after the results.", "values": {"plasma_frequency_eV": 1.75, "rms_fermi_velocity_1e5_m_per_s": 2.34, "resistivity_times_mean_free_path_1e-16_ohm_m2": 39.9, "lowest_plasma_frequency_eV": 1.51, "highest_plasma_frequency_eV": 1.86, "resistivity_times_mean_free_path_along_best_axis_1e-16_ohm_m2": 35.6, "resistivity_times_mean_free_path_along_worst_axis_1e-16_ohm_m2": 52.2, "spin_polarisation_of_current_percent": 13}, "structure": {"cell": {"a": 7.979, "c": 13.802}, "sites": [["Y", "4c", 0, 0, 0], ["Y", "16l", 0.1653, 0.6653, 0.1456], ["Al", "8h", 0.3755, 0.8755, 0], ["Sn", "4a", 0, 0, 0.25]], "relaxed_in": "r²SCAN", "starting_structure": "a calculated one from the Alexandria database"}, "ground_state": {"method": "r²SCAN", "program": "dft", "energy_above_hull_meV_per_atom": 0, "magnetic_order": "ferromagnetic", "kind_of_order_is_decided_in_this_method": false}, "notes_on_the_results": {"notes": ["The plasma frequency is 1.86 eV in the ab plane and 1.51 along c, with a root mean square of 1.75.", "The resistivity times λ is 35.6 × 10⁻¹⁶ Ω m² in the ab plane and 52.2 along c, with a harmonic mean of 39.9.", "The mean plasma frequency is 1.32 eV for the majority spin and 1.16 eV for the minority spin, which add in squares. In these sums the two spins have 0.30 and 0.29 states per eV and atom, with root-mean-square velocities of 2.44 and 2.22 × 10⁵ m/s. With one relaxation time, the current's spin polarisation is 13%, in favour of the majority spin.", "The remaining notes are on the crystal's structure and ground state.", "The magnetic order is undecided, since the lowest states are too close to rank with confidence. DFT often gives a metal weak moments that the real one lacks, so this one's may not be real."]}, "run_times": {"this_property": ["r²SCAN single point with band energies, 7 runs (16 atoms, 200 k-points, spin-polarised): from 30 s (bands at 27 k-points) to 88 s (bands at 330 k-points) on 16 vCPUs (AMD EPYC), summing to 7.5 min.", "BoltzTraP2, band interpolation and Boltzmann transport, 4 runs (16 atoms): from 5 s (21 bands, 27 irreducible k-points) to 8 s (22 bands, 330 irreducible k-points) on 4 vCPUs, summing to 23 s.", "Together these used 2.0 vCPU-hours."]}}